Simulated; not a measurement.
{"material": "amorphous B₂Ba₂O₅ on 4H-SiC", "family": "amorphous insulators on GaN and silicon carbide", "design": {"channel": "4H-SiC", "host": "B", "guest": "Ba", "share": 0.5, "nitrogen": 0}, "what": "one cell of amorphous B₂Ba₂O₅", "formula": "Ba24B24O60", "method": "Quenched from the melt with the learned potential PET-MAD, which also gave the vibrations, and relaxed with its cell in r²SCAN (our DFT code). The gap with vibrations is from one snapshot, so its difference from the gap at rest is noisy. A gap is at Γ. It passes over one filled level for every 20 anions, and up to as many empty ones that are spread over fewer than ten atoms. The optical permittivity is from r²SCAN in VASP.", "check_against_measurements": {"summary": "Barriers for holes were compared with 18 photoemission values from three groups, mostly of simple oxides on GaN. A change of insulator within one group's values was 0.63 eV off, against 1.03 eV for predicting no change, but among the metal oxides alone it was hardly better than predicting no change. Barriers for electrons failed the same check (1.6 eV off, no better than no change), and oxynitrides, the interface's own dipole and the other properties are unchecked.", "properties": {"barrier for holes": {"bar": "missed, with an error in a change of 0.63 eV, where 0.5 was allowed and predicting no change gives 1.03", "least_change_taken_as_resolved": "0.65 eV"}}, "failed": {"barrier for electrons": "an error in a change of 1.63 eV, against a bar of 0.50 and 1.60 for predicting no change"}}, "known_limit": "Against 12 measured cases on GaN and SiC, ten of this method's conduction edges were within about 0.8 eV, as often high as low. MgO's was about 3 eV too low, and that of an oxide of Al and Ti 1.5 eV too high. So a change in the barrier for electrons between insulators was no better than predicting none.", "caveats": ["By our own rule, a cell is partly crystallised if its cations' strongest Bragg peak is over half a perfect crystal's. Glassy ones have 0.15 to 0.4 of it, and some lie between.", "The hybrid's gaps of these glasses can miss those of real films by about 2 eV either way. Silica's is 9.9 eV against a measured 8.9 (Afanas'ev and Stesmans, 2000), and MgO's barriers on GaN are 2.3 eV for holes and 0.1 for electrons, against a measured 1.2 and 2.8 (Supardan and colleagues, 2019)."], "quench_ps": 14.1, "partly_crystallised": false, "density_g_cm3": 4.252, "optical_permittivity_zz": 2.792, "gap_ev": {"r2scan": 3.884, "hse06": 4.913, "dielectric_dependent_pbe0": 6.638, "dielectric_dependent_pbe0_with_vibrations": 6.155}, "cations": {"B": {"anions_around": 3.0, "median_bond_angstrom": 1.373}, "Ba": {"anions_around": 7.083, "median_bond_angstrom": 2.76}}, "largest_force_left_ev_angstrom": 0.016, "structure_from_learned_potential": {"lattice_angstrom": [[12.267, 0.0, 0.0], [0.0, 12.267, 0.0], [0.0, 0.0, 12.267]], "sites_fractional": [["Ba", 0.775, 0.3501, 0.0598], ["O", 0.809, 0.5478, 0.9774], ["O", 0.0827, 0.3947, 0.7168], ["Ba", 0.4598, 0.6699, 0.7549], ["B", 0.6027, 0.8791, 0.829], ["Ba", 0.4298, 0.5936, 0.342], ["O", 0.5921, 0.9287, 0.2974], ["B", 0.0251, 0.75, 0.4164], ["B", 0.92, 0.1721, 0.1181], ["O", 0.7859, 0.5066, 0.348], ["B", 0.5319, 0.3785, 0.8809], ["O", 0.9302, 0.7207, 0.4638], ["Ba", 0.9981, 0.2118, 0.8644], ["B", 0.8053, 0.9462, 0.45], ["B", 0.0871, 0.9706, 0.8643], ["B", 0.8536, 0.5272, 0.2568], ["Ba", 0.0595, 0.007, 0.3071], ["Ba", 0.7028, 0.4088, 0.6969], ["B", 0.2687, 0.1563, 0.9485], ["O", 0.5084, 0.8814, 0.7718], ["O", 0.2079, 0.924, 0.456], ["O", 0.9948, 0.3744, 0.0059], ["O", 0.1358, 0.3343, 0.1394], ["Ba", 0.3719, 0.917, 0.2802], ["O", 0.2947, 0.7565, 0.4011], ["O", 0.8452, 0.9704, 0.5489], ["B", 0.6498, 0.2214, 0.4984], ["O", 0.3954, 0.1059, 0.3712], ["O", 0.6391, 0.2319, 0.6077], ["O", 0.1144, 0.2217, 0.2952], ["O", 0.1686, 0.9352, 0.1353], ["O", 0.8965, 0.3735, 0.7629], ["O", 0.9577, 0.5013, 0.2602], ["O", 0.3196, 0.7243, 0.1368], ["Ba", 0.3217, 0.9583, 0.6534], ["O", 0.0363, 0.1672, 0.1222], ["Ba", 0.6063, 0.608, 0.0004], ["O", 0.6521, 0.4021, 0.2613], ["O", 0.5624, 0.1742, 0.4367], ["B", 0.6759, 0.4671, 0.3517], ["O", 0.6141, 0.4968, 0.435], ["Ba", 0.8496, 0.8979, 0.9453], ["O", 0.1005, 0.6804, 0.732], ["Ba", 0.2783, 0.4078, 0.7989], ["B", 0.094, 0.2407, 0.1895], ["Ba", 0.301, 0.8724, 0.9663], ["O", 0.2692, 0.5901, 0.6983], ["Ba", 0.1242, 0.5438, 0.5429], ["O", 0.5875, 0.7492, 0.3769], ["B", 0.2123, 0.685, 0.7279], ["O", 0.6524, 0.7722, 0.848], ["O", 0.0811, 0.9052, 0.9621], ["B", 0.0746, 0.9237, 0.0791], ["O", 0.4587, 0.371, 0.2775], ["O", 0.7997, 0.5749, 0.1675], ["Ba", 0.1478, 0.6101, 0.218], ["O", 0.8688, 0.2149, 0.207], ["O", 0.3634, 0.2768, 0.6302], ["O", 0.4408, 0.3236, 0.9175], ["O", 0.1844, 0.0005, 0.8238], ["O", 0.6594, 0.9691, 0.8601], ["O", 0.5058, 0.9415, 0.078], ["B", 0.5551, 0.3433, 0.232], ["O", 0.5207, 0.4775, 0.8291], ["O", 0.5703, 0.2692, 0.1501], ["O", 0.7407, 0.2425, 0.4395], ["Ba", 0.9231, 0.3235, 0.39], ["O", 0.9259, 0.682, 0.0586], ["B", 0.7271, 0.7228, 0.7685], ["B", 0.0947, 0.3941, 0.0466], ["B", 0.9744, 0.3934, 0.6833], ["Ba", 0.9895, 0.8508, 0.6505], ["O", 0.3367, 0.0969, 0.9976], ["O", 0.989, 0.9951, 0.8171], ["B", 0.4751, 0.0961, 0.4467], ["Ba", 0.8464, 0.7953, 0.2346], ["O", 0.685, 0.6378, 0.7111], ["B", 0.5867, 0.879, 0.091], ["O", 0.9726, 0.9249, 0.1236], ["B", 0.2125, 0.8138, 0.4448], ["O", 0.4516, 0.1324, 0.7462], ["O", 0.4331, 0.5667, 0.1197], ["O", 0.8467, 0.975, 0.3513], ["B", 0.4151, 0.2068, 0.6854], ["Ba", 0.5451, 0.1368, 0.9514], ["O", 0.8657, 0.1457, 0.0249], ["B", 0.3861, 0.6603, 0.0748], ["O", 0.2414, 0.4932, 0.3732], ["O", 0.041, 0.7745, 0.3104], ["Ba", 0.7353, 0.665, 0.5071], ["O", 0.208, 0.2303, 0.9109], ["O", 0.479, 0.0195, 0.526], ["Ba", 0.6881, 0.1153, 0.2713], ["O", 0.7061, 0.8809, 0.452], ["Ba", 0.3069, 0.2974, 0.4027], ["O", 0.1178, 0.7555, 0.4869], ["O", 0.6347, 0.3333, 0.895], ["O", 0.8271, 0.7666, 0.7585], ["B", 0.8518, 0.6028, 0.0634], ["Ba", 0.6522, 0.0225, 0.6417], ["B", 0.6228, 0.8534, 0.3709], ["O", 0.669, 0.8164, 0.09], ["O", 0.2717, 0.7778, 0.7484], ["O", 0.1653, 0.4718, 0.0083], ["Ba", 0.9981, 0.5562, 0.8737], ["O", 0.9459, 0.418, 0.578], ["O", 0.4153, 0.6888, 0.9688], ["Ba", 0.3506, 0.3723, 0.0971]]}, "structure_after_r2scan": {"lattice_angstrom": [[11.853, -0.122, -0.417], [-0.122, 12.524, -0.226], [-0.417, -0.226, 11.899]], "sites_fractional": [["Ba", 0.7611, 0.363, 0.0615], ["O", 0.817, 0.5569, 0.9958], ["O", 0.0489, 0.3425, 0.6609], ["Ba", 0.39, 0.6938, 0.7451], ["B", 0.5852, 0.8974, 0.8207], ["Ba", 0.4547, 0.5694, 0.3324], ["O", 0.601, 0.8921, 0.2588], ["B", 0.0696, 0.7498, 0.4215], ["B", 0.8988, 0.1774, 0.1311], ["O", 0.8096, 0.4789, 0.3674], ["B", 0.5134, 0.4037, 0.8508], ["O", 0.9597, 0.7247, 0.4377], ["Ba", 0.9855, 0.2085, 0.8677], ["B", 0.8289, 0.959, 0.4087], ["B", 0.0926, 0.9891, 0.8852], ["B", 0.8883, 0.505, 0.2894], ["Ba", 0.0962, 0.0111, 0.3296], ["Ba", 0.6843, 0.4307, 0.6758], ["B", 0.2425, 0.1342, 0.8885], ["O", 0.4714, 0.9004, 0.8103], ["O", 0.1769, 0.9237, 0.531], ["O", 0.9795, 0.3625, 0.0203], ["O", 0.1335, 0.3273, 0.1591], ["Ba", 0.3622, 0.8591, 0.3369], ["O", 0.3364, 0.8085, 0.5573], ["O", 0.8744, 0.0002, 0.508], ["B", 0.5889, 0.225, 0.4741], ["O", 0.3339, 0.0732, 0.3712], ["O", 0.5391, 0.2845, 0.5587], ["O", 0.0986, 0.2263, 0.3195], ["O", 0.2105, 0.9339, 0.1668], ["O", 0.8846, 0.3647, 0.7676], ["O", 0.9959, 0.487, 0.3137], ["O", 0.3562, 0.7122, 0.171], ["Ba", 0.3415, 0.011, 0.6676], ["O", 0.0178, 0.1687, 0.1355], ["Ba", 0.6128, 0.6193, 0.9555], ["O", 0.6565, 0.3927, 0.2656], ["O", 0.51, 0.1704, 0.3968], ["B", 0.6932, 0.4545, 0.3613], ["O", 0.6335, 0.4915, 0.4439], ["Ba", 0.8174, 0.9362, 0.9752], ["O", 0.022, 0.6695, 0.715], ["Ba", 0.2649, 0.3785, 0.7519], ["B", 0.0809, 0.2417, 0.2089], ["Ba", 0.3643, 0.8975, 0.0106], ["O", 0.1981, 0.5839, 0.7387], ["Ba", 0.0925, 0.5318, 0.5282], ["O", 0.5908, 0.7483, 0.3861], ["B", 0.138, 0.6802, 0.7392], ["O", 0.6334, 0.7922, 0.8238], ["O", 0.1465, 0.9457, 0.978], ["B", 0.1183, 0.9298, 0.092], ["O", 0.4549, 0.3653, 0.2668], ["O", 0.8374, 0.5487, 0.1923], ["Ba", 0.1671, 0.5865, 0.2153], ["O", 0.8514, 0.2289, 0.2185], ["O", 0.3563, 0.2352, 0.6178], ["O", 0.4362, 0.3283, 0.8795], ["O", 0.1586, 0.0611, 0.8271], ["O", 0.657, 0.9835, 0.8241], ["O", 0.594, 0.9657, 0.0797], ["B", 0.5529, 0.3392, 0.2241], ["O", 0.4806, 0.4893, 0.7872], ["O", 0.5645, 0.2681, 0.1362], ["O", 0.6997, 0.2173, 0.4649], ["Ba", 0.9107, 0.2822, 0.429], ["O", 0.9821, 0.6358, 0.0934], ["B", 0.7041, 0.7494, 0.7398], ["B", 0.0862, 0.3826, 0.063], ["B", 0.9416, 0.3816, 0.6718], ["Ba", 0.9967, 0.8639, 0.6546], ["O", 0.3448, 0.0951, 0.9157], ["O", 0.9833, 0.9766, 0.849], ["B", 0.4404, 0.0778, 0.4185], ["Ba", 0.8973, 0.7842, 0.2281], ["O", 0.6999, 0.6412, 0.7258], ["B", 0.6305, 0.8825, 0.1425], ["O", 0.0098, 0.9171, 0.1166], ["B", 0.2251, 0.8252, 0.5387], ["O", 0.5252, 0.1525, 0.6956], ["O", 0.4387, 0.5517, 0.1021], ["O", 0.8561, 0.9845, 0.3048], ["B", 0.4694, 0.2224, 0.6297], ["Ba", 0.5524, 0.1522, 0.9155], ["O", 0.8347, 0.1424, 0.0361], ["B", 0.4008, 0.6538, 0.0831], ["O", 0.2659, 0.5001, 0.3994], ["O", 0.1095, 0.7794, 0.3238], ["Ba", 0.771, 0.664, 0.5163], ["O", 0.2051, 0.2346, 0.9038], ["O", 0.4903, 0.0008, 0.4803], ["Ba", 0.6704, 0.1096, 0.2473], ["O", 0.7398, 0.8763, 0.4163], ["Ba", 0.3084, 0.2994, 0.4012], ["O", 0.1479, 0.7373, 0.5155], ["O", 0.6266, 0.3914, 0.8845], ["O", 0.7633, 0.8168, 0.6783], ["B", 0.8839, 0.5811, 0.0898], ["Ba", 0.6788, 0.0078, 0.608], ["B", 0.6423, 0.8351, 0.3524], ["O", 0.6968, 0.8026, 0.1093], ["O", 0.1913, 0.7774, 0.7606], ["O", 0.157, 0.4571, 0.024], ["Ba", 0.9977, 0.5398, 0.8791], ["O", 0.8904, 0.4384, 0.5859], ["O", 0.4131, 0.6994, 0.98], ["Ba", 0.3466, 0.3517, 0.0637]]}, "run_times": ["r²SCAN and HSE06 on the channel's crystal in our DFT code (8 atoms): 8 s on 16 vCPUs (Intel Xeon).", "melt, quench and vibrations of the glass with PET-MAD, 6 runs (108 atoms): 2,261 to 2,433 s each on 4 vCPUs (AMD EPYC).", "r²SCAN relaxation of the glass in our DFT code, 6 runs (108 atoms): 517 to 604 s each on 16 vCPUs (AMD EPYC).", "levels of the glass in our DFT code, once with HSE06 and twice with dielectric-dependent PBE0, 6 runs (108 atoms): 249 to 600 s each on 16 vCPUs (AMD EPYC, Intel Xeon).", "melt and quench of the insulator on the channel with PET-MAD, 10 runs (279 atoms): 724 to 1,791 s each on 16 vCPUs (AMD EPYC, Intel Xeon).", "r²SCAN relaxation of the stack in our DFT code, 10 runs (375 atoms): 254 to 774 s each on 16 vCPUs (AMD EPYC, Intel Xeon)."]}